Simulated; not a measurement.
{"film": "amorphous In–Ga–Zn oxide (In:Ga:Zn = 4:1:1)", "defect": "one H in an oxygen vacancy", "method": "Plane-wave PAW DFT in VASP 6.6.1, with the potentials In_d, Ga_d_GW, Zn, O and H, at 450 eV, in a periodic amorphous cell of about 72 metal atoms, made self-consistent at the one k-point (¼, ¼, ¼). Each run begins with a rough one in PBEsol, which in a charged cell gives a BRMIX warning, as it starts from neutral atoms. Every run is a single point at a structure that r²SCAN relaxed in our DFT code, in a cell that a learned potential had quenched. A defect's structure is a minimum from a search about one site. It needn't be the lowest there, nor its charge the stable one. The cell has one defect for about 100 O, and a uniform background cancels any charge. Its O are matched to the perfect film's by the least movement, which also names any vacant site, and a distance from the defect is from the nearest of that site and its H. r²SCAN and LAK are meta-GGAs, and HSE06 is a screened hybrid. A quadrupole coupling, as NMR sees it, is C_Q = eQV_zz/h, where V_zz is the largest principal value in size of the electric field gradient at the nucleus, with the atoms at rest and no spin. η is that tensor's asymmetry, from 0 to 1, and near 1 the sign of C_Q means little. Q is 2.85783 for ²H, −25.58 for ¹⁷O, 772 for ¹¹⁵In, 107 for ⁷¹Ga and 122 for ⁶⁷Zn, in mb (Pyykkö, Mol. Phys. 116, 1328, 2018), the last good to 8%. The cores are frozen, so their polarisation is left out. The atoms described are any H, any hydroxyl's O, the nearest metal to any H on metal and, where electrons are trapped, the nearby metal or pair of metals whose spheres gain most s electrons in r²SCAN. Beside an H, those must also match the metals that hold the electrons in our DFT code. If that leaves no O or no metal, the most changed one is added, which is that within 4 Å whose 1s level the defect moves most, up or down. In, Ga and Zn count as bonded to O within 2.65, 2.35 and 2.5 Å, and to H within 2.45, 2.2 and 2.25, and H to O within 1.3.", "film's_making": "The film is modelled by 7 cubic, periodic and stoichiometric cells of 174 atoms, with no surface and no hydrogen of their own. A learned potential cooled each from a melt, at 10 K/ps from 1,900 to 700 K, at no pressure. 1 more of this film's cells was dropped for beginning to crystallise. r²SCAN relaxed the cells to zero pressure, though a cube keeps a shear stress of about 1 GPa, and aged them: it put a vacancy (neutral, and +2) or a proton at each O, or a hydride beside each metal atom, relaxed, undid that and relaxed again, and kept any form that was over 0.04 eV lower with no O–O or metal–metal bond. A wider search can still find lower ones. A sputtered or ALD film isn't made so, and its structure may differ.", "known_errors": "Against PySCF's r²SCAN with all electrons in 11 small molecules, the gradients at In, Ga and Zn were on average 10 to 12% too small with the usual potentials, and 2 to 4% with semicore ones, which free the next s and p shells. With either they were about 4% too small at O, and 3% too large at H. In four cells of amorphous InGaZnO₄, semicore potentials raised In's by 10%, Ga's by 9% and Zn's by 4%. No value here is corrected for that. In five defects' cells with the usual potentials, a cutoff of 600 eV or four k-points moved an element's in r²SCAN by under 1% on average. No larger cell was tried, and no second code has repeated a film.", "lab_check": "Against seven measured couplings of Zn, Ga and O in crystalline oxides and hydroxides, r²SCAN's median miss was 20%, which misses our bar of 15%, LAK's 20% and HSE06's 18%. r²SCAN's were 20 to 26% too small at three Ga, 43% at the one Zn, and up to 17% too large at three O. With semicore potentials, which we tried afterwards, its median miss was 18%. We found none at In or H, or in a film.", "series": "Quadrupole couplings: single H atoms in oxygen vacancies in amorphous In–Ga–Zn oxide (In:Ga:Zn = 4:1:1)", "cell": {"name": "cell 5, site 151", "atoms_with_no_defect": "In48 Ga12 Zn12 O102", "side_Å": 13.17, "film's_density_g/cm³": 6.37}, "charge": "+1", "hydrogen_is": "H on metal", "metals_about_the_vacant_site_in_the_perfect_film": "In2Ga", "atoms_within_4_Å_of_the_defect_or_described_below,_by_their_numbers_in_this_cell,_xyz_in_Å": "the vacant site: 0.11 -0.01 -0.06; H 173: 0.00 0.00 0.00; Ga 58: -1.57 -0.07 -0.26; In 35: 1.03 1.58 1.47; O 144: 1.87 -0.38 1.62; In 38: 1.36 -2.16 0.73; O 97: -1.99 1.56 -1.09; O 157: -2.38 -0.01 1.40; O 73: 2.13 -1.60 -1.22; O 153: -2.14 -1.44 -1.34; O 132: 1.24 1.71 -2.20; O 133: 0.01 3.12 0.38; O 87: -0.60 -2.98 0.95; In 37: 1.90 -0.21 -2.80; O 166: -0.55 1.63 2.84; In 28: -0.78 1.77 -3.00; O 150: -0.25 -0.29 -3.61; O 162: 2.67 2.52 0.45; Ga 55: -2.33 1.51 2.49; Ga 54: -1.90 3.45 0.05; Zn 63: -1.52 -1.73 -3.24; In 42: 1.38 3.56 -1.27", "nuclei": [{"nucleus": "²H of atom 173", "is": "an H on metal", "neighbours_(and_how_many_O_each_metal_has)": "Ga at 1.59 Å (3 O), In at 2.40 Å (5 O); nearest O at 2.50 and 2.75 Å", "C_Q_MHz": {"r²SCAN": 0.068, "LAK": 0.071, "HSE06": 0.068}, "η": {"r²SCAN": 0.15, "LAK": 0.15, "HSE06": 0.16}}, {"nucleus": "¹⁷O of atom 144", "is": "the most changed O within 4 Å", "neighbours_(and_how_many_O_each_metal_has)": "Ga at 1.83 Å (4 O), In at 2.05 Å (5 O), In at 2.14 Å (5 O)", "from_the_defect_Å": 2.46, "in_the_perfect_film": "Ga at 1.79 Å (4 O), In at 2.05 Å (5 O), In at 2.22 Å (6 O)", "moved_from_there_Å": 0.25, "in_the_perfect_film_in_r²SCAN": {"C_Q_MHz": -3.69, "η": 1.0}, "C_Q_MHz": {"r²SCAN": 4.9, "LAK": 4.38, "HSE06": 5.23}, "η": {"r²SCAN": 0.3, "LAK": 0.29, "HSE06": 0.31}}, {"nucleus": "⁷¹Ga of atom 58", "is": "the nearest metal to an H on metal", "neighbours": "O at 1.84, 1.85 and 1.87 Å; H at 1.59 Å; nearest metal Ga at 3.27 Å", "from_the_defect_Å": 1.59, "in_the_perfect_film": "O at 1.82, 1.84, 1.84 and 1.87 Å; nearest metal Ga at 3.26 Å", "moved_from_there_Å": 0.13, "in_the_perfect_film_in_r²SCAN": {"C_Q_MHz": 6.5, "η": 0.73}, "C_Q_MHz": {"r²SCAN": 9.0, "LAK": 8.9, "HSE06": 9.2}, "η": {"r²SCAN": 0.95, "LAK": 0.96, "HSE06": 0.97}}], "other_atoms_within_4_Å": {"columns": "the atom (and its neighbours), its distance from the defect in Å, C_Q in MHz in the perfect film in r²SCAN, the same here in r²SCAN, LAK and HSE06, and η here in r²SCAN", "rows": ["In 35 (5 O and 1 H, was 6 O) 2.40 -90 306 303 320 0.10", "In 38 (5 O) 2.61 -172 226 224 -236 0.99", "O 97 (In2Ga2) 2.75 -0.91 -1.19 -1.09 -1.27 0.29", "O 157 (InGa2) 2.76 4.50 4.53 4.11 4.77 0.56", "O 73 (In4) 2.82 -1.62 -2.28 -2.04 -2.46 0.72", "O 153 (In2GaZn) 2.91 -3.20 -3.36 -3.18 -3.52 0.81", "O 132 (In3) 2.96 5.01 4.92 4.49 5.25 0.62", "O 133 (In3Ga) 3.14 -2.11 1.97 -1.85 2.05 0.95", "O 87 (In3Zn) 3.18 -2.79 -2.84 2.65 -3.06 0.98", "In 37 (5 O) 3.27 -227 -187 -186 -196 0.45", "O 166 (InGaZn) 3.32 4.81 4.95 4.40 5.20 0.38", "In 28 (6 O) 3.54 77 88 87 95 0.17", "O 150 (In3Zn) 3.57 -0.91 -0.75 -0.75 -0.76 0.86", "O 162 (In2GaZn) 3.64 -2.34 -1.89 -1.90 -1.92 0.60", "Ga 55 (4 O) 3.73 10.9 10.7 10.9 11.4 0.74", "Ga 54 (5 O) 3.94 -11.0 -11.1 -11.2 -11.4 0.69", "Zn 63 (4 O) 3.96 8.7 9.0 9.3 9.4 0.59", "In 42 (6 O) 3.97 319 282 279 295 0.42"]}, "run_times": ["r²SCAN ground state, with core levels and field gradients, in VASP, 2 runs (174 atoms): 511 to 583 s each on 16 vCPUs (AMD EPYC, Intel Xeon).", "LAK ground state, with core levels and field gradients, in VASP (174 atoms): 653 s on 16 vCPUs (Intel Xeon).", "HSE06 ground state, with core levels and field gradients, in VASP (174 atoms): 3,623 s on 16 vCPUs (AMD EPYC)."]}